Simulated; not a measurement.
{"formula": "Si3C", "space_group": "P-4m2", "property": "lattice thermal conductivity", "of": {"temperature_K": 600}, "method": {"name": "the phonons' Boltzmann equation with three-phonon, four-phonon and isotope scattering but none by electrons, and wave-like tunnelling between branches, on forces from r²SCAN", "program": "The DFT code, phono3py 4.13 and FourPhonon 1.3, with our own scripts for the force constants", "known_error": "In our test of r²SCAN near 300 K on 44 crystals that are bonded in three dimensions, it lay typically 13% above single crystals' measured values and 50% above polycrystals', and one in ten was off by a factor of 2. None of those was a metal or a magnet, or held hydrogen."}, "notes": ["The conductivity is the ordered model's. Scattering by disorder is left out, so the disordered alloy's may be several times lower, above all where it mixes unlike masses.", "The conductivity is a mean over directions, for the perfect lattice as it is at 0 K, whether or not that survives to this temperature.", "The force constants were fitted to the forces in 128 randomly displaced supercells, without the long-range forces of Born charges, which need a gap.", "In r²SCAN the crystal has no gap, or one of under 0.1 eV. Heat that electrons carry, which is most of a good metal's, is left out, and so is their scattering of phonons. In our test, InAs, InSb and black phosphorus, whose calculated gaps are under 0.1 eV, came within 13% of their measured conductivities. Cu, TiC and θ-TaN came within 15% of the lattice's part in published calculations that have that scattering, but W was 4 times as high. Al was about 2 to 3.5 times as high as published even without it. TiN, HfN, TaC and NbC, which were checked for their high values, were 4 to 9 times as high as published lattice parts.", "The strongest bonds set the cubic forces' share, which says little of a loosely held atom.", "The carriers' medians are weighted by the heat that each mode carries, and that of the free path needn't be the product of the other two. These medians follow whichever modes still carry the heat, so more scattering can raise them.", "Branches are counted from the lowest at each wavevector.", "The phonons' mesh has 3,757 wavevectors, and a listed mode's share of the heat is that of all its equivalent wavevectors together. The modes nearest Γ also stand for the longer waves that the mesh misses, so their shares, and those of the lowest frequencies, depend on the mesh.", "The grains' walls are taken to scatter every phonon.", "The heat capacity and the diffusivity too are the vibrations' alone.", "The supercells' electrons are smeared by 0.2 eV, which weakens any anomaly that comes from the Fermi surface.", "Wavevectors q are in the reciprocal axes of the conventional cell."], "structure": {"cell": {"a": 3.429, "c": 5}, "sites": [["Si", "1a", 0, 0, 0], ["Si", "2g", 0, 0.5, 0.297], ["C", "1c", 0.5, 0.5, 0.5]], "relaxed_in": "r²SCAN", "starting_structure": "an ordered model of a disordered alloy, made by putting other elements into a structure from the Materials Project or the Crystallography Open Database and relaxing it with the learned potential PET-OMat"}, "values": {"conductivity_W_per_m_K": 37, "conductivity_by_axis_W_per_m_K": {"a": 38, "b": 38, "c": 34}, "isotopically_pure_conductivity_W_per_m_K": 37, "conductivity_in_100_nm_grains_W_per_m_K": 21, "lattice_thermal_diffusivity_mm2_per_s": 14, "isochoric_heat_capacity_MJ_per_m3_K": 2.57, "heat_carriers": {"median_free_path_nm": 62, "median_speed_km_per_s": 5.1, "median_lifetime_ps": 12, "percent_of_heat_capacity_that_carries_half_the_heat": 2.2}, "frequency_below_which_heat_is_carried_cm-1": {"50%": 141, "90%": 237}, "percent_of_heat_by_frequency_cm-1": {"0 to 50": 13, "50 to 100": 21, "100 to 150": 22, "150 to 200": 26, "200 to 250": 11, "250 to 300": 3, "over 300": 5}, "percent_of_heat_by_branch": {"1": 34, "2": 28, "3": 25, "4": 6, "5": 4, "6": 2, "7 to 12": 1}, "modes_that_carry_the_most_heat": [{"branch": 1, "at": "q = (1/17, 0, 0)", "equivalent_wavevectors": 4, "frequency_cm-1": 30, "speed_km_per_s": 5.1, "lifetime_ps": 570, "percent_of_heat": 6.0}, {"branch": 3, "at": "q = (0, 0, 1/13)", "equivalent_wavevectors": 2, "frequency_cm-1": 48, "speed_km_per_s": 9.4, "lifetime_ps": 150, "percent_of_heat": 2.3}, {"branch": 3, "at": "q = (1/17, 0, 0)", "equivalent_wavevectors": 4, "frequency_cm-1": 55, "speed_km_per_s": 9.3, "lifetime_ps": 59, "percent_of_heat": 2.1}, {"branch": 3, "at": "q = (1/17, 0, 1/13)", "equivalent_wavevectors": 8, "frequency_cm-1": 79, "speed_km_per_s": 10, "lifetime_ps": 24, "percent_of_heat": 1.6}, {"branch": 1, "at": "q = (1/17, 1/17, 1/13)", "equivalent_wavevectors": 8, "frequency_cm-1": 50, "speed_km_per_s": 5.7, "lifetime_ps": 71, "percent_of_heat": 1.3}, {"branch": 2, "at": "q = (1/17, 0, 1/13)", "equivalent_wavevectors": 8, "frequency_cm-1": 44, "speed_km_per_s": 5.5, "lifetime_ps": 59, "percent_of_heat": 1.2}, {"branch": 1, "at": "q = (1/17, 0, 1/13)", "equivalent_wavevectors": 8, "frequency_cm-1": 40, "speed_km_per_s": 5.1, "lifetime_ps": 63, "percent_of_heat": 1.1}, {"branch": 3, "at": "q = (1/17, 1/17, 1/13)", "equivalent_wavevectors": 8, "frequency_cm-1": 95, "speed_km_per_s": 9.5, "lifetime_ps": 20, "percent_of_heat": 1.0}], "heat_capacity_weighted_anharmonic_linewidth_percent_of_frequency": 1.1, "cubic_forces_at_classical_thermal_displacements_percent_of_harmonic": 19, "four_phonon_percent_of_heat_carrying_phonons_scattering": 9, "tunnelling_percent_of_conductivity": 0}, "ground_state": {"method": "r²SCAN", "program": "dft", "energy_above_hull_meV_per_atom": 412, "magnetic_order": "none"}, "notes_on_the_results": {"notes": ["The conductivity would be 10% higher without four-phonon scattering, and 1% lower in the relaxation-time approximation.", "Our own correction for the longest sound waves, which phono3py's mesh samples poorly, gives 8% of the conductivity.", "A separate calculation of its harmonic spectrum, by frozen waves, found no imaginary mode at its own wavevectors."]}, "run_times": {"this_property": ["Drawing of randomly displaced supercells: 1 s on 4 vCPUs (AMD EPYC).", "r²SCAN single point, 112 runs: from 4 s (24 atoms, 48 k-points) to 13 s (32 atoms, 100 k-points) on 16 vCPUs (AMD EPYC), summing to 13 min.", "r²SCAN single point, 20 runs: from 8 s (16 atoms, 4×4×4 k-mesh) to 12 s (20 atoms, 50 k-points) on 4 vCPUs (AMD EPYC), summing to 3.4 min.", "phono3py and FourPhonon, phonon Boltzmann transport with three-phonon scattering and randomly sampled four-phonon processes, after a fit of force constants to given forces (4 atoms, 3,757 three-phonon q-points): 2.0 min on 16 vCPUs (AMD EPYC).", "Together these used 4.2 vCPU-hours."]}}